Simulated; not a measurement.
{"formula": "Ru2ZnP", "space_group": "Cmcm", "property": "Mössbauer parameters", "of": {"nucleus": "99Ru"}, "method": {"name": "r²SCAN", "program": "dft", "known_error": "In our tests its isomer shifts missed 11 measured ones by 0.06 mm/s on average, of a range of 1.9."}, "notes": ["The parameters are for atoms at rest. Velocities are for the γ ray of 89.4 keV. The coupling is eQVzz, for the excited level's tabulated quadrupole moment Q of +231 mb (Stone, IAEA, INDC(NDS)-0833, 2021).", "The isomer shift is against Ru metal, from the density at the nucleus by a straight line that is fitted to the measured shifts of 11 sites. Four of those are complex ions, which we calculated in salts of our own choice. We haven't compared this nucleus's calculated couplings with measured ones."], "caution": "Some of these results are doubtful; see the notes after them.", "values": {"sites": {"Ru": {"isomer_shift_mm_per_s": -0.59, "quadrupole_coupling_mm_per_s": -0.14, "Vzz_1e21_V_per_m2": -1.77, "asymmetry": 0.63, "Vzz_axis": "at 47° to its shortest bond (to P)"}}}, "structure": {"cell": {"a": 3.1, "b": 11.588, "c": 6.013}, "sites": [["Ru", "8f", 0, 0.1377, 0.0042], ["Zn", "4c", 0, 0.4912, 0.25], ["P", "4c", 0, 0.7144, 0.25]], "relaxed_in": "r²SCAN", "starting_structure": "a guess, made by putting other elements into another crystal's structure, and relaxing or resizing it with learned potentials"}, "ground_state": {"method": "r²SCAN", "program": "dft", "energy_above_hull_meV_per_atom": 0, "magnetic_order": "none"}, "notes_on_the_results": {"notes": ["At Ru, a coarser mesh of k-points changes the quadrupole coupling by 0.01 mm/s.", "By Löwdin's projections, Ru's d orbitals hold 7.66 electrons, and dxy + dx²−y² − (dxz + dyz)/2 − dz² is −0.12, with z along the axis of Vzz. These counts move charge from anions to cations, so they compare only between sites with like neighbours, and to about 0.03 electron. A positive imbalance makes Vzz more positive, but uneven p orbitals, which aren't counted, often outweigh it."]}, "run_times": {"this_property": ["r²SCAN single point with electric field gradients, 2 runs (8 atoms): 13 s (1,764 k-points) and 21 s (3,960 k-points) on 16 vCPUs (AMD EPYC).", "r²SCAN single point (8 atoms, 864 k-points): 33 s on 4 vCPUs (AMD EPYC).", "Together these used 11 vCPU-minutes."]}}